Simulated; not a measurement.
{"formula": "Cu2FeInTe4", "space_group": "I-4", "property": "refractive index and optical absorption", "method": {"name": "r²SCAN+rVV10 by independent particles, moved to HSE06's gap, without excitons, local fields, phonons or spin–orbit coupling", "program": "dft", "known_error": "In our test on PbTe, whose gap spin–orbit coupling nearly closes, this method falsely made it a solar cell of 28% efficiency."}, "notes": ["Spin–orbit coupling, which is left out, may change the gap and this spectrum.", "HSE06 can open a false gap in a magnetic chalcogenide, pnictide or intermetallic compound of V, Cr, Fe, Co or Ni that is really a metal, or make a real gap far too wide: in one of our tests three times the measured one.", "The onsets share the error of HSE06's gap. In our tests on 44 magnetic insulators of 3d metals, HSE06 missed the measured gap, mostly an edge of absorption, by 0.7 eV on average, and was usually too wide.", "The remaining notes are on the crystal's structure and ground state.", "r²SCAN+rVV10 can choose the wrong magnetic order, or give one to a crystal that really has none."], "caution": "Some of these results are doubtful; see the notes after them.", "values": {"refractive_index_at_long_wavelengths": 4.0, "electronic_permittivity": 16.0, "refractive_index_at_589_nm": 2.19, "refractive_index_at_589_nm_by_polarisation": {"across c": 2.23, "along c": 2.13}, "birefringence_at_long_wavelengths": 0.137, "birefringence_at_589_nm": 0.088, "abbe_number": null, "onset_of_direct_absorption_at_1_per_μm_eV": 0.89, "onset_above_band_gap_eV": 0.27, "onset_of_direct_absorption_at_10_per_μm_eV": 1.16, "direct_absorption_at_589_nm_per_μm": 57, "efficiency_of_an_ideal_solar_cell_0.5_μm_thick_by_direct_absorption_percent": 16.4}, "structure": {"cell": {"a": 6.065, "c": 12.129}, "sites": [["Cu", "2a", 0, 0, 0], ["Cu", "2c", 0, 0.5, 0.25], ["Fe", "2b", 0, 0, 0.5], ["In", "2d", 0, 0.5, 0.75], ["Te", "8g", 0.2345, 0.2702, 0.382]], "relaxed_in": "r²SCAN+rVV10", "starting_structure": "a calculated one from the Alexandria database"}, "ground_state": {"method": "r²SCAN+rVV10", "program": "dft", "energy_above_hull_meV_per_atom": 56, "magnetic_order": "antiferromagnetic"}, "notes_on_the_results": {"notes": ["Spin–orbit coupling takes much of r²SCAN+rVV10's gap, so this spectrum, which lacks it, may be far from the real one.", "Every transition is moved up by 0.48 eV, which makes the least direct gap 0.87 eV, as in HSE06. The band gap in HSE06 is 0.62 eV, and without phonons nothing is absorbed between the two.", "The transition across r²SCAN+rVV10's least direct gap is weak: its Kane energy 2|p|²/m is 0.19 eV, as a mean over polarisations (0.09 across c and 0.39 along c). That is summed over the 2 transitions within about 0.03 eV of the lowest. The first transition at that point whose mean Kane energy is 1 eV or more lies 0.57 eV higher.", "Some polarisation reaches 1 per μm at 0.88 eV, and at 0.96 eV all of them do, a spread of 0.08 eV. By axis, it is first reached at 0.90 eV across c and 0.88 eV along c.", "Up to 8 eV, the mean ε₂, smoothed by 0.1 eV, has peaks of 30 at 1.6 eV and 10 at 5.5 eV.", "Light of 589 nm lies above the direct gap, so the index there is the real part of a complex one, which we haven't tested and which can change fast with the wavelength. The mean index doesn't rise from 656 nm to 486, where it is 2.76 and 1.98, so it has no Abbe number.", "Sunlight (AM1.5G) offers 61.5 mA/cm² above the band gap of 0.62 eV, of which a film 500 nm thick on a mirror, with no reflection at its front, absorbs 51.7 by direct transitions. With only the radiative loss of a perfect absorber with that gap, a film's efficiency would be 16.4%. That is as uncertain as the absorption near the edge.", "The shift exceeds the gap that it corrects, so the strength of the absorption near the edge is uncertain. Where that absorption is strong, the index is uncertain too, even at long wavelengths. In a magnet one shift for all transitions is crude, and those within an ion's own shell, which colour many such crystals, are missing. Its magnetic order, with its orbitals, has less symmetry than the given structure, and so adds to any difference between polarisations. Domains, or warmth, would average that part out. If p, d or f levels of Te form a band edge, spin–orbit coupling mixes them, which can brighten a weak or forbidden transition, though not one that parity forbids, and can shrink the spread between polarisations.", "The order of its spins splits polarisations that the given structure makes alike, so the spread of the onsets is unsure, and the birefringence may owe something to that order.", "The remaining notes are on the crystal's structure and ground state.", "Calculated moments can open a gap as narrow as this crystal's in one that is really a metal, as r²SCAN's do in TaSe₂, though a real gap may also be wider."]}, "run_times": {"this_property": ["HSE06 single point with band energies, 3 runs (16 atoms, 18 k-points, bands at 7 k-points, spin-polarised): 2.0 to 2.3 min each on 16 vCPUs (AMD EPYC), summing to 6.5 min.", "PBEsol+U single point, 2 runs (16 atoms, 6 k-points, spin-polarised): 15 to 25 s each on 4 vCPUs (AMD EPYC).", "PBEsol+U search for the lowest filling of the orbitals (16 atoms, 6 k-points, spin-polarised, light settings): 95 s on 4 vCPUs (AMD EPYC).", "r²SCAN+rVV10 single point with independent-particle optics (16 atoms, 90 k-points, 221 bands, k·p interpolation between the k-points, spin-polarised): 3.7 min on 16 vCPUs (AMD EPYC).", "r²SCAN+rVV10 single point with independent-particle optics (16 atoms, 90 k-points, 1 k-point for the optics, 31 empty bands, spin-polarised): 2.0 min on 16 vCPUs (AMD EPYC).", "Together these used 3.4 vCPU-hours."]}}